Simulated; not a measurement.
{"fragment": "IrH(PF3)3", "formula": "IrP3HF9", "face": "IrSi(011)", "about": "Part of a network of reactions for the thermal atomic layer deposition of IrSi on itself. The slab was cut from the crystal at rev-vdW-DF2's lattice (a = 5.556, b = 3.295, c = 6.265 Å), and is 7.4 Å thick, with its lowest 50% of atoms held and Si outermost. In rev-vdW-DF2 it had the lowest surface energy, by only 1 to 3%, of 38 endings of 9 low-index faces that aren't polar, each in its smallest cell, at chemical potentials midway between those of the film's equilibria with its two neighbouring solids. In rev-vdW-DF2's tests of this slab with Cl, CO and an adatom, a finer k-mesh than the energies' moved an energy of adsorption by up to 0.03 eV (1.6%), and more held layers by 0.07 eV (4.1%), where the percentages are of those energies' mean size.", "method": "Plane-wave PAW DFT. rev-vdW-DF2 made the structures and vibrations, from starts that learned potentials proposed, and r²SCAN+rVV10, optB88-vdW and RPBE are single points on those structures. optB88-vdW is close kin to rev-vdW-DF2, so their agreement shows little, and RPBE has no dispersion, so it binds large fragments too weakly. A star marks what is adsorbed. Each fragment is alone in its cell on a clean face, where a film that grows is crowded and rough. Energies are electronic, with no zero-point energy unless they say so. The slab is Ir48Si48, with its lowest 48 atoms held, in a cell of 1.57 nm² by 25 Å, with a dipole correction. Its k-mesh is 2×2 shifted for structures and 2×2 shifted for energies, which are extrapolated from a Gaussian smearing of 0.2 eV. Each energy had a search for lower electronic states. rev-vdW-DF2's also tested for a magnet, and the other methods have spin only where it found one. Free molecules and solids were relaxed in rev-vdW-DF2 too, in cells and meshes of their own, and each method has one cutoff for them and the slab. Atoms count as bonded within 1.22 times the sum of their covalent radii plus 0.1 Å, and hollows of different stacking aren't told apart. Wavenumbers are with the slab held still, so by the reduced mass the stretch of a bond to one of its atoms is too low, by up to about half where that atom is much the lighter.", "search": "The learned potential PET-MAD relaxed 112 starts, which were made by docking it at random sites. It then tried 96 changes to the lowest. Another learned potential relaxed 144 more starts. DFT relaxed 4 of the proposed structures.", "known_errors": ["Against 9 binding energies of H, O and small molecules on Ru, Rh and Ir, derived from measurements, the mean absolute error was 0.33 eV (29% of the mean size) in rev-vdW-DF2, 0.49 (43%) in r²SCAN+rVV10, 0.33 (29%) in optB88-vdW and 0.29 (25%) in RPBE. In rev-vdW-DF2, all of them were too strong. RPBE's error is mostly that of NH₃ and two alkanes, which it binds too weakly or not at all. In rev-vdW-DF2, 7 differences between them of over 0.2 eV (0.61 on average) were 25% off, and 100% had the right sign. So rev-vdW-DF2 missed our pass mark (0.2 eV and 25%, with differences under 50% off and 85% right in sign). Trends between faces are barely tested. No measured case had a halogen, a precursor or a large ligand, or was on Mo or a compound.", "In all 26 whole reactions that were checked against tabulated enthalpies (of metal halides, carbonyls and RuO₄), all four methods put the way from the gaseous precursor to the film too far uphill, by a mean 1.6 to 1.9 eV a molecule (47% to 57% of the mean size). Their spread doesn't show this error, and how it's shared among the steps is unknown.", "A random 75 early fragments were searched again, about three times as hard and from another seed. In rev-vdW-DF2 that found a state over 0.1 eV lower (3% of a mean formation energy) in 6 of them, by at most 0.8 eV. The larger ones among them had had about 50 to 65 starts on PET-MAD, where later ones have 112."], "first_starts_that_became_something_else_on_PET-MAD": {"IrH(PF2)(PF3)2* + F*": 22, "Ir(PF3)3* + H*": 21, "IrH(PF2)2(PF3)* + 2 F*": 13, "IrH(PF3)2* + PF3*": 8, "others": 19}, "formation_energy_eV": {"reaction": "Ir(solid) + 9 HF(g) + 3 PH3(g) → IrH(PF3)3* + 8.5 H2(g)", "rev-vdW-DF2": -7.72, "r²SCAN+rVV10": -8.96, "optB88-vdW": -8.14, "RPBE": -5.1, "range": "3.86 eV, 52% of their mean size (1.24 eV without RPBE)", "signs": "agree"}, "in_rev-vdW-DF2": {"bonded": "Ir to 2 Ir and 2 Si; H to 1 Ir", "bonds_to_the_slab_Å": {"Ir1–Si(s)": [2.56, 2.65], "Ir1–Ir(s)": [2.91, 3.04], "H14–Ir(s)": [1.74]}, "own_bonds_Å": {"Ir1–P3": 2.24, "F2–P3": 1.57, "P3–F4": 1.57, "P3–F5": 1.57, "Ir1–P7": 2.23, "F6–P7": 1.57, "P7–F8": 1.58, "P7–F9": 1.57, "Ir1–P11": 2.23, "F10–P11": 1.57, "P11–F12": 1.57, "P11–F13": 1.57, "Ir1–H14": 1.91}, "bader_charge_e": -0.19, "bader_charges_e": {"Ir1": -0.37, "F2": -0.8, "P3": 2.47, "F4": -0.79, "F5": -0.8, "F6": -0.8, "P7": 2.48, "F8": -0.79, "F9": -0.8, "F10": -0.8, "P11": 2.48, "F12": -0.79, "F13": -0.8}, "work_function_eV": {"clean": 4.95, "with_it": 4.81}, "d_band_centre_of_the_bonded_atoms_when_clean_eV": -2.11, "largest_move_of_a_slab_atom_Å": 0.1, "wavenumbers_cm-1": "22 28 31 38 43 50 52 60 67 72 78 102 176 189 190 200 206 213 225 232 251 328 334 352 355 366 370 481 483 498 563 744 801 807 824 829 844 853 858 863 875 1441", "poses_and_their_eV_above_it_on_the_structures_mesh": [["Ir to 2 Ir and 2 Si; H to 1 Ir", 0.0], ["Ir to 1 Ir and 1 Si", 0.38], ["Ir to 2 Ir and 1 Si; H to 1 Ir", 0.45]], "structure_Å": "Ir1 0.00 0.00 1.89; F2 -0.07 3.25 2.58; P3 0.50 1.85 3.04; F4 0.00 1.90 4.53; F5 1.99 2.27 3.32; F6 1.57 -2.90 2.48; P7 1.56 -1.35 2.74; F8 1.52 -1.42 4.32; F9 3.09 -1.03 2.59; F10 -1.96 -2.30 3.25; P11 -1.78 -0.76 3.00; F12 -1.90 -0.30 4.50; F13 -3.24 -0.39 2.55; H14 -1.19 1.10 0.88; Ir(s) -0.78 0.84 -0.79; Ir(s) 1.26 -1.13 -0.64; Si(s) -1.02 -1.48 0.06; Si(s) 1.52 1.15 0.05"}, "run_times": ["a search for a fragment's poses with the learned potential PET-MAD (110 atoms): 1,429 s on 16 vCPUs (Intel Xeon).", "relaxations with a learned potential, and not DFT (110 atoms): 41 s on one shared H100.", "rev-vdW-DF2 relaxation of a slab, 5 runs (96 to 110 atoms): 55 to 704 s each on 16 vCPUs (AMD EPYC, Intel Xeon).", "rev-vdW-DF2 single point on a slab, with a search for lower electronic states, 3 runs (96 to 110 atoms): 29 to 323 s each on 16 vCPUs (AMD EPYC).", "r²SCAN+rVV10 single point on a slab, with a search for lower electronic states, 2 runs (96 to 110 atoms): 116 to 414 s each on 16 vCPUs (AMD EPYC, Intel Xeon).", "optB88-vdW single point on a slab, with a search for lower electronic states, 2 runs (96 to 110 atoms): 31 to 34 s each on 16 vCPUs (AMD EPYC).", "RPBE single point on a slab, with a search for lower electronic states, 2 runs (96 to 110 atoms): 21 to 190 s each on 16 vCPUs (AMD EPYC, Intel Xeon).", "rev-vdW-DF2 force constants of an adsorbate by finite differences in the DFT code, 3 runs (110 atoms): 607 to 2,987 s each on 16 vCPUs (AMD EPYC, Intel Xeon)."]}